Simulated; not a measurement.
{"formula": "TiRhAs", "space_group": "Pnma", "property": "Seebeck coefficient against doping and temperature", "of": {"carriers": "electrons"}, "method": {"name": "Boltzmann equation at a constant relaxation time, on HSE06's bands with spin–orbit coupling, as our own script fitted them to its levels and r²SCAN's", "program": "The DFT code and BoltzTraP2 26.3.1", "known_error": "In our tests on five undoped semimetals at 300 K, it had the wrong sign in two, and missed the measured coefficients by 8 to 79 μV/K, while it gave another, Fe₂VAl, a false gap of about 1 eV. In later tests with the DFT code on ScAs and WSi₂, whose bands overlap by over 1 eV, it had the right signs, and missed their small coefficients by up to 7 μV/K. Our only test on a doped crystal whose bands overlap by over 0.1 eV in r²SCAN was Cu₃SbSe₄, which is really a semiconductor, and there it missed measured coefficients by up to 370 μV/K."}, "notes": ["BoltzTraP2 interpolated the bands from 704 k-points that symmetry leaves distinct, and misses further points near the edges by about 2 meV.", "Each mass is that of one parabolic band with as many electrons and the same conductivity or Seebeck coefficient. Those are of the electrons alone, and count the undoped crystal's own among them.", "The values without an axis are for grains of all orientations side by side.", "While one sign of carrier conducts, the coefficient depends on how the relaxation time changes with energy, and not on its length. The second set of values has scattering in proportion to the density of states, which in doped crystals missed measurements by more, nearly always falling short, and sometimes had the wrong sign. Among undoped semimetals it had the measured sign in CoSi, NbP, NbAs, TaAs and ScAs, but on r²SCAN's bands not in Fe₂VAl.", "Doping only moves the Fermi level in the static crystal's bands, which is crude at 10²¹ per cm³. Phonon drag and polarons are left out, and whether the crystal can be so doped or so heated isn't calculated.", "The remaining notes are on the crystal's structure and ground state.", "A real form can lie above another if it is made at high pressure or temperature. DFT can also misrank two forms, as r²SCAN puts rutile above anatase, and hcp Co above bcc."], "caution": "Some of these results are doubtful; see the notes after them.", "structure": {"cell": {"a": 6.363, "b": 3.811, "c": 7.392}, "sites": [["Ti", "4c", 0.0318, 0.25, 0.1821], ["Rh", "4c", 0.1427, 0.25, 0.5643], ["As", "4c", 0.2485, 0.25, 0.8783]], "relaxed_in": "r²SCAN", "starting_structure": "a measured one from the Crystallography Open Database"}, "values": {"net_doping_per_cm3": [1e+18, 1e+19, 1e+20, 1e+21], "seebeck_coefficient_microvolt_per_K": {"300 K": [22, 17, -30, -20], "600 K": [12, 9, -14, -40], "900 K": [6, 5, -6, -48]}, "seebeck_coefficient_with_scattering_by_density_of_states_microvolt_per_K": {"300 K": [-43, -41, -23, 11], "600 K": [-41, -41, -35, 10], "900 K": [-37, -36, -33, 5]}, "seebeck_coefficient_by_axis_microvolt_per_K": {"a": {"300 K": [3, -2, -41, -11], "600 K": [3, 1, -19, -26], "900 K": [7, 6, -4, -33]}, "b": {"300 K": [12, 6, -47, -28], "600 K": [-6, -9, -35, -54], "900 K": [-9, -10, -24, -66]}, "c": {"300 K": [47, 43, -2, -19], "600 K": [37, 35, 14, -36], "900 K": [23, 22, 12, -41]}}, "conductivity_over_relaxation_time_1e18_per_ohm_m_s": {"300 K": [14, 14, 15, 47], "600 K": [22, 22, 22, 44], "900 K": [29, 29, 30, 41]}, "conductivity_over_relaxation_time_by_axis_1e18_per_ohm_m_s": {"a": {"300 K": [14, 14, 16, 47], "600 K": [23, 23, 23, 43], "900 K": [30, 30, 31, 40]}, "b": {"300 K": [12, 12, 13, 57], "600 K": [21, 21, 22, 54], "900 K": [31, 31, 32, 51]}, "c": {"300 K": [16, 15, 14, 36], "600 K": [21, 21, 21, 34], "900 K": [27, 27, 27, 33]}}, "undoped_seebeck_coefficient_microvolt_per_K": {"300 K": 23, "600 K": 12, "900 K": 6}, "undoped_seebeck_coefficient_with_scattering_by_density_of_states_microvolt_per_K": {"300 K": -43, "600 K": -42, "900 K": -37}, "undoped_seebeck_coefficient_by_axis_microvolt_per_K": {"a": {"300 K": 3, "600 K": 4, "900 K": 7}, "b": {"300 K": 13, "600 K": -5, "900 K": -9}, "c": {"300 K": 47, "600 K": 38, "900 K": 23}}, "undoped_conductivity_over_relaxation_time_1e18_per_ohm_m_s": {"300 K": 14, "600 K": 22, "900 K": 29}, "undoped_conductivity_over_relaxation_time_by_axis_1e18_per_ohm_m_s": {"a": {"300 K": 14, "600 K": 23, "900 K": 30}, "b": {"300 K": 12, "600 K": 21, "900 K": 31}, "c": {"300 K": 16, "600 K": 21, "900 K": 27}}, "undoped_carriers_of_each_sign_per_cm3": {"300 K": 6.8e+19, "600 K": 1.7e+20, "900 K": 3.2e+20}, "fermi_level_above_the_conduction_band_bottom_eV": {"300 K": [0.1, 0.11, 0.14, 0.36], "600 K": [0.13, 0.14, 0.16, 0.34], "900 K": [0.16, 0.16, 0.18, 0.32]}, "conductivity_mass_in_electron_masses": {"300 K": [0.23, 0.23, 0.27, 0.6], "600 K": [0.34, 0.35, 0.37, 0.65], "900 K": [0.48, 0.48, 0.5, 0.74]}, "seebeck_mass_in_electron_masses": {"300 K": [0.57, 0.58, 0.65, 0.66], "600 K": [0.72, 0.72, 0.74, 0.71], "900 K": [0.78, 0.78, 0.78, 0.78]}, "highest_power_factor_over_relaxation_time_1e10_W_per_m_K2_s": {"300 K": 5.5, "600 K": 9.4, "900 K": 9.7}, "doping_at_that_power_factor_per_cm3": {"300 K": 3e+20, "600 K": 6e+20, "900 K": 1e+21}, "seebeck_coefficient_at_that_power_factor_microvolt_per_K": {"300 K": -47, "600 K": -53, "900 K": -48}, "overlap_of_these_bands_eV": 0.18}, "ground_state": {"method": "r²SCAN", "program": "dft", "energy_above_hull_meV_per_atom": 53, "magnetic_order": "none"}, "notes_on_the_results": {"notes": ["The bands are r²SCAN's, corrected by a fit to HSE06's own levels at 66 k-points. Near the edges the fit misses a point that is left out of it by about 18 meV, on average.", "The bands have an overlap of 0.18 eV, against an overlap of 0.14 eV in r²SCAN with spin–orbit coupling. A narrow gap or an overlap can change much with the method, and these results with it.", "Within 0.3 eV of their bottom, the conduction bands have minima at a point near k = (0.25, 0, 0.29) (4 valleys). Here k is in the reciprocal axes of the conventional cell. Near the valence band's top the fit misses one of HSE06's own levels by 34 meV. Valleys with a barrier of under 15 meV between them count as one.", "If the real crystal has a gap, even HSE06 may leave it too narrow or closed, since the structure was relaxed without one, which can move the bonds that set it.", "The undoped crystal's own electrons and holes change the coefficient by 10 μV/K or more up to 10²⁰ per cm³ at 300 K, up to 10²⁰ at 600 K and up to 10²¹ at 900 K, and the second set's often at heavier doping and lower temperature too. Those values, of which some even have their sign reversed, hang on the overlap, and on giving electrons and holes the same relaxation time.", "The undoped values hang on the overlap, and the coefficient above all on the assumption that electrons and holes have the same relaxation time. At 300, 600 and 900 K the two sets disagree even in its sign, so the bands alone don't settle it.", "The highest power factor is sought among the dopings of 10¹⁷ to 10²¹ per cm³ that give the coefficient the carriers' own sign, and leave the Fermi level within 0.5 eV of the overlap. At 900 K it is still rising at one of those limits. At 300, 600 and 900 K its coefficient is under 100 μV/K in size, so the carriers' own conduction of heat would leave a poor thermoelectric.", "The remaining notes are on the crystal's structure and ground state.", "The crystal lies 53 meV per atom above another structure of this formula, one from OQMD in space group F-43m.", "The ground state's bands, in r²SCAN, touch or overlap only slightly, and that functional can close a real gap."]}, "run_times": {"this_property": ["r²SCAN+SOC single point with band energies, 15 runs (12 atoms, 320 k-points): from 30 s (bands at 4 k-points) to 57 s (bands at 75 k-points) on 16 vCPUs (AMD EPYC), summing to 11 min.", "Gaussian-process model of a hybrid's correction to the bands, 5 runs: 4 to 7 s each on 4 vCPUs, summing to 26 s.", "HSE06+SOC single point with band energies, 9 runs (12 atoms, 45 k-points, bands at 6 k-points, light settings): 3.5 to 5.9 min each on 32 vCPUs (AMD EPYC), summing to 46 min.", "BoltzTraP2, band interpolation and Boltzmann transport (12 atoms, 12 bands, 704 irreducible k-points): 33 s on 4 vCPUs (AMD EPYC).", "BoltzTraP2, band interpolation and search for valleys (12 atoms, 12 bands, 704 irreducible k-points): 20 s on 4 vCPUs (AMD EPYC).", "Together these used 28 vCPU-hours."]}}